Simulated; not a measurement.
{"formula": "HfPdAg", "space_group": "Cmcm", "property": "plasma frequency and Fermi velocity", "method": {"name": "r²SCAN", "program": "The DFT code and BoltzTraP2 26.3.1", "known_error": "In our tests on 28 metals, its plasma frequencies missed the measured ones by 13% in the median and were mostly too high, most of all in the magnets Fe and FeSn, at 1.7 and 2.6 times the measured."}, "notes": ["BoltzTraP2 interpolated the bands from 323 irreducible k-points. The sums over the Fermi surface are at 300 K, without spin–orbit coupling. The plasma frequency is Drude's, unscreened. All electrons are taken to have one mean free path λ, which isn't calculated. Correlations that make electrons heavier are left out."], "structure": {"cell": {"a": 4.907, "b": 8.745, "c": 4.907}, "sites": [["Hf", "4c", 0, 0.24, 0.25], ["Pd", "4c", 0, 0.9028, 0.25], ["Ag", "4c", 0, 0.5737, 0.25]], "relaxed_in": "r²SCAN", "starting_structure": "a calculated one from the Alexandria database"}, "values": {"plasma_frequency_eV": 4.43, "rms_fermi_velocity_1e5_m_per_s": 6.63, "resistivity_times_mean_free_path_1e-16_ohm_m2": 17.4, "lowest_plasma_frequency_eV": 3.96, "highest_plasma_frequency_eV": 4.75, "resistivity_times_mean_free_path_along_best_axis_1e-16_ohm_m2": 15.2, "resistivity_times_mean_free_path_along_worst_axis_1e-16_ohm_m2": 20.4}, "ground_state": {"method": "r²SCAN", "program": "dft", "energy_above_hull_meV_per_atom": 0, "magnetic_order": "none"}, "notes_on_the_results": {"notes": ["The plasma frequency is 4.75 eV along c, 4.53 along a and 3.96 along b, with a root mean square of 4.43. On their own k-mesh, these sums have 0.30 states per eV and atom at the Fermi level.", "The resistivity times λ is 15.2 × 10⁻¹⁶ Ω m² along c, 17.4 along a and 20.4 along b, with a harmonic mean of 17.4."]}, "run_times": {"this_property": ["r²SCAN single point with band energies (6 atoms, 448 k-points, bands at 120 k-points): 10 s on 4 vCPUs (AMD EPYC).", "r²SCAN single point with band energies, 2 runs (6 atoms, 448 k-points): 10 s (bands at 323 k-points) and 12 s (bands at 320 k-points) on 16 vCPUs (AMD EPYC).", "BoltzTraP2, band interpolation and Boltzmann transport, 2 runs (6 atoms, 2 bands): 6 s (120 irreducible k-points) and 6 s (323 irreducible k-points) on 4 vCPUs (AMD EPYC).", "Together these used 7.3 vCPU-minutes."]}}